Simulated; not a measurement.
{"formula": "La3GaAl3", "space_group": "C2/m", "property": "electric field gradients and quadrupole couplings", "method": {"name": "r²SCAN", "program": "dft", "known_error": "In our tests on 74 crystals, none a known magnet or with a U, 83 quadrupole couplings lay typically 10% from the measured ones, but small ones can be far off, and in four salts with nearly degenerate d orbitals Fe's Mössbauer splittings were mostly 1.6 to 3 times too large."}, "notes": ["The gradients are for atoms at rest. Vzz is the tensor's principal value of largest size. A coupling is the size of eQVzz/h, for the isotope's tabulated quadrupole moment Q (Stone, IAEA, INDC(NDS)-0833, 2021). A site's number counts its element's sites in the structure's order.", "At La1, La2, La3 and Ga, a coarser mesh of k-points may change the gradient by up to a quarter, or by 0.04 × 10²¹ V/m² where it is small.", "The gradients are those of the magnetic state, whose order, uneven filling of the orbitals or slight distortion can give a site a gradient or an asymmetry that the structure's symmetry forbids. Where it makes a site's atoms differ, the largest is given. An NQR line leaves out the hyperfine field of that order, which would split it."], "caution": "Some of these results are doubtful; see the notes after them.", "values": {"sites": {"La1": {"Vzz_1e21_V_per_m2": 5.94, "asymmetry": 0.11, "isotope": "139La", "quadrupole_coupling_size_MHz": 29.6, "highest_NQR_line_MHz": 6.33}, "La2": {"Vzz_1e21_V_per_m2": -4.73, "asymmetry": 0.7, "isotope": "139La", "quadrupole_coupling_size_MHz": 23.6, "highest_NQR_line_MHz": 4.79}, "La3": {"Vzz_1e21_V_per_m2": 4.57, "asymmetry": 0.84, "isotope": "139La", "quadrupole_coupling_size_MHz": 22.8, "highest_NQR_line_MHz": 4.51}, "Ga": {"Vzz_1e21_V_per_m2": -2.6, "asymmetry": 0.92, "isotope": "69Ga", "quadrupole_coupling_size_MHz": 10.7, "highest_NQR_line_MHz": 6.09}, "Al1": {"Vzz_1e21_V_per_m2": 1.05, "asymmetry": 0.31, "Vzz_axis": "at 74° to its shortest bond (to Ga)", "isotope": "27Al", "quadrupole_coupling_size_MHz": 3.72, "highest_NQR_line_MHz": 1.1}, "Al2": {"Vzz_1e21_V_per_m2": 0.82, "asymmetry": 0.21, "Vzz_axis": "towards a neighbouring Al", "isotope": "27Al", "quadrupole_coupling_size_MHz": 2.91, "highest_NQR_line_MHz": 0.866}, "Al3": {"Vzz_1e21_V_per_m2": 1.37, "asymmetry": 0.75, "Vzz_axis": "towards a neighbouring Ga", "isotope": "27Al", "quadrupole_coupling_size_MHz": 4.85, "highest_NQR_line_MHz": 1.34}}}, "structure": {"cell": {"a": 11.356, "b": 4.664, "c": 15.053, "beta": 109.66}, "sites": [["La", "4i", 0.0387, 0, 0.384], ["La", "4i", 0.0989, 0, 0.9164], ["La", "4i", 0.2502, 0, 0.2226], ["Ga", "4i", 0.2539, 0, 0.6076], ["Al", "4i", 0.3643, 0, 0.4599], ["Al", "4i", 0.396, 0, 0.9261], ["Al", "4i", 0.4492, 0, 0.7643]], "relaxed_in": "r²SCAN", "starting_structure": "a calculated one from the Alexandria database"}, "ground_state": {"method": "r²SCAN", "program": "dft", "energy_above_hull_meV_per_atom": 60, "magnetic_order": "ferromagnetic", "kind_of_order_is_decided_in_this_method": false}, "notes_on_the_results": {"notes": ["By Löwdin's projections, Al1's p orbital along the axis of Vzz holds 0.67 electrons, and the two across it 0.72 each on average; Al2's p orbital along the axis of Vzz holds 0.75 electrons, and the two across it 0.82 each on average; Al3's p orbital along the axis of Vzz holds 0.69 electrons, and the two across it 0.81 each on average. These counts move charge from anions to cations, so they compare only between sites with like neighbours, and to about 0.03 electron. In our tests an imbalance of under 0.2 electron followed the gradient poorly.", "Where the asymmetry is near 1, Vzz's sign and axis say little.", "The remaining notes are on the crystal's structure and ground state.", "The magnetic order is undecided, since the lowest states are too close to rank with confidence. DFT often gives a metal weak moments that the real one lacks, so this one's may not be real."]}, "run_times": {"this_property": ["r²SCAN single point with electric field gradients, 2 runs (14 atoms, spin-polarised): 68 s (288 k-points) and 2.0 min (540 k-points) on 16 vCPUs (AMD EPYC).", "r²SCAN single point (14 atoms, 300 k-points, spin-polarised): 90 s on 16 vCPUs (AMD EPYC).", "Together these used 74 vCPU-minutes."]}}